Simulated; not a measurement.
{"formula": "C20H18F4N2NiO6", "space_group": "P-1", "property": "band gap", "method": {"name": "HSE06, without phonons or spin–orbit coupling", "program": "dft", "known_error": "In our tests on 44 magnetic insulators of 3d metals, HSE06 missed the measured gap, mostly an edge of absorption, by 0.7 eV on average, and was usually too wide."}, "notes": ["The least direct gap is taken within one spin.", "Excitations within a partly filled d shell can absorb light far below this gap.", "Coordinates of k are in the reciprocal axes of the conventional cell.", "The remaining notes are on the crystal's structure and ground state.", "r²SCAN+rVV10 can choose the wrong magnetic order, or give one to a crystal that really has none."], "caution": "The crystal's structure or ground state is in some doubt; see the notes after the results.", "values": {"band_gap_eV": 4.63, "gap_type": "indirect", "valence_top_at": "zone-boundary point k = (0, 0.5, −0.5)", "conduction_bottom_at": "zone-boundary point k = (−0.5, 0.5, 0.5)", "least_direct_gap_eV": 4.67, "least_direct_gap_at": "zone-boundary point k = (−0.5, 0.5, 0.5)"}, "structure": {"cell": {"a": 7.04, "b": 9.173, "c": 9.312, "alpha": 103.7, "beta": 100.35, "gamma": 115.22}, "sites": [["N", "2i", 0.1207, 0.1978, 0.9066], ["H", "2i", 0.0848, 0.3703, 0.0708], ["H", "2i", 0.1701, 0.0467, 0.7318], ["H", "2i", 0.2577, 0.6127, 0.9802], ["H", "2i", 0.3422, 0.167, 0.2233], ["H", "2i", 0.3481, 0.8718, 0.0381], ["H", "2i", 0.3403, 0.9183, 0.2337], ["H", "2i", 0.3356, 0.273, 0.6198], ["H", "2i", 0.3883, 0.565, 0.7477], ["H", "2i", 0.4146, 0.9584, 0.8088], ["Ni", "1a", 0, 0, 0], ["C", "2i", 0.056, 0.3892, 0.4054], ["C", "2i", 0.0911, 0.6699, 0.5141], ["C", "2i", 0.1201, 0.2723, 0.3062], ["C", "2i", 0.1449, 0.5613, 0.4209], ["C", "2i", 0.1443, 0.3539, 0.9723], ["C", "2i", 0.1909, 0.1734, 0.7827], ["C", "2i", 0.2395, 0.4889, 0.9197], ["C", "2i", 0.2852, 0.3006, 0.7215], ["C", "2i", 0.3121, 0.4625, 0.7919], ["C", "2i", 0.4048, 0.9737, 0.1496], ["O", "2i", 0.0271, 0.8344, 0.8222], ["O", "2i", 0.3083, 0.2919, 0.3586], ["O", "2i", 0.3274, 0.0887, 0.122], ["F", "2i", 0.1771, 0.8338, 0.5202], ["F", "2i", 0.2789, 0.6238, 0.3396]], "relaxed_in": "r²SCAN+rVV10", "starting_structure": "a measured one from the Crystallography Open Database"}, "ground_state": {"method": "r²SCAN+rVV10", "program": "dft", "energy_above_hull_meV_per_atom": 294, "band_gap_eV": 3.09, "magnetic_order": "ferromagnetic", "kind_of_order_is_decided_in_this_method": false}, "notes_on_the_results": {"notes": ["Both edges belong to the majority spin.", "The remaining notes are on the crystal's structure and ground state.", "The crystal's relaxation moved far from the starting structure.", "Its volume ends 7% smaller and its cell's a ends 11% shorter than in the measured structure from which it began. The calculation leaves out thermal and zero-point expansion.", "The magnetic order is undecided, since the lowest states are too close to rank with confidence. The spins lie 7.0 Å or more apart and hardly couple, so they would be paramagnetic at all but the lowest temperatures."]}, "run_times": {"this_property": ["HSE06 single point with band energies (51 atoms, 12 k-points, bands at 7 k-points, spin-polarised): 73 s on 16 vCPUs (AMD EPYC)."]}}